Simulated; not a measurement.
{"formula": "Sr4Bi2O", "space_group": "I4mm", "property": "piezoelectric response", "method": {"name": "r²SCAN+rVV10, from the Berry phases and stresses of strained cells, the Born charges and the vibrations at Γ, at 0 K, with the response to a field in r²SCAN", "program": "dft", "known_error": "In our tests of r²SCAN on three crystals like wurtzite, d₃₃ was 2 to 20% from the measured one, and a soft crystal's coefficients, or those whose electrons' and atoms' parts largely cancel, can be much further off."}, "notes": ["The coefficients are the independent ones of one domain, in Voigt's notation, with x along a and y in the plane of a and b. e is for a held strain, and d for a free crystal. Both change sign in the inverted crystal.", "The values leave out spin–orbit coupling.", "The remaining notes are on the crystal's structure and ground state.", "Without spin–orbit coupling, the gap in r²SCAN+rVV10 of a compound of Pb, Bi or Po can be far wider than the real one, as it is in PbTe and Bi₂Te₃.", "With spin–orbit coupling a gap in r²SCAN+rVV10 is usually too narrow, so it needn't be nearer the real one than the gap without."], "structure": {"cell": {"a": 4.995, "c": 17.521}, "sites": [["Sr", "2a", 0, 0, 0], ["Sr", "2a", 0, 0, 0.3353], ["Sr", "4b", 0, 0.5, 0.1631], ["Bi", "2a", 0, 0, 0.5253], ["Bi", "2a", 0, 0, 0.8028], ["O", "2a", 0, 0, 0.1549]], "relaxed_in": "r²SCAN+rVV10", "starting_structure": "a calculated one from the Materials Project"}, "values": {"largest_longitudinal_e_C_per_m2": 2.28, "largest_longitudinal_d_pC_per_N": 59.5, "largest_shear_d_pC_per_N": 56.8, "size_of_hydrostatic_d_pC_per_N": 30.9, "largest_longitudinal_g_mV_m_per_N": 140, "largest_thickness_coupling_k2_percent": 26.9, "largest_shear_thickness_coupling_k2_percent": 18.4, "largest_clamped_film_e31f_C_per_m2": 1.26, "largest_harvesting_figure_GPa": 4.4, "e_C_per_m2": {"e15": 0.01, "e31": -0.16, "e33": 2.28}, "d_pC_per_N": {"d15": 0.2, "d31": -14.3, "d33": 59.5}, "elastic_constants_GPa": {"C11": 89.4, "C12": 21.8, "C13": 24.2, "C33": 50.0, "C44": 24.7, "C66": 36.0}}, "ground_state": {"method": "r²SCAN+rVV10", "program": "dft", "energy_above_hull_meV_per_atom": 0, "magnetic_order": "none"}, "notes_on_the_results": {"notes": ["The longitudinal e is largest in size along c, at +2.28 C/m². Of that, −0.03 comes from the electrons with the atoms held, and +2.31 from the atoms' shifts, to which the vibration at 58 cm⁻¹ (62% Sr and 28% O, by kinetic energy) gives +2.26.", "A plate's most nearly longitudinal thickness vibration has a coupling k² of up to 26.9%, with the plate's normal along c. Along it, the static permittivity with the cell held is 32.0, and the stiffness against stretching is 50 GPa. A shear thickness vibration's k² is up to 18.4%, with the normal along (x, y, z) = (0.61, 0.00, 0.79). Its motion is along (x, y, z) = (0.71, 0.00, −0.70), with an e of 1.06 C/m² in size and a stiffness at zero field of 21.1 GPa. The static permittivity along that normal is 26.8.", "In a film that its substrate holds in the plane, the transverse coefficient e₃₁,f, which is the charge on its faces for a stretch in the plane, is up to 1.26 C/m² in size, with the film's normal along c. With that normal, e₃₁,f is −1.26 C/m² for any stretch in the plane. Of the −1.26, +0.04 comes from the electrons with the atoms held, and −1.30 from the atoms' shifts, to which the vibration at 58 cm⁻¹ (62% Sr and 28% O, by kinetic energy) gives −1.24. The harvesting figure e₃₁,f²/ε is up to 4.4 GPa, with the normal along any direction 59° from c, where e₃₁,f is 0.96 C/m² in size and the film's relative permittivity is 23.5.", "In size, the largest longitudinal d is 59.5 pC/N, along c. The largest voltage coefficient g of a plate with electrodes on its faces, which is d over the free crystal's permittivity, both along its normal, is 140 mV m/N, along c. The largest shear coefficient of any cut is 56.8 pC/N in size, with the field along any direction 35° from c, and the shear in a plane that contains the field. The hydrostatic coefficient, which is the polarisation that an equal pressure on all sides gives, is 30.9 pC/N in size. For a field along the polar axis, in whichever sense gives the larger result, the least of the three principal strain coefficients is −14.3 pC/N."]}, "run_times": {"this_property": ["r²SCAN+rVV10 finite-difference Γ-point phonons with their ground state, 2 runs (7 atoms): 40 s (100 k-points) and 2.0 min (392 k-points) on 16 vCPUs (AMD EPYC).", "r²SCAN DFPT permittivity and Born charges with their ground state (7 atoms, 100 k-points, further k-points of its own for the field's response): 29 s on 16 vCPUs (AMD EPYC).", "r²SCAN+rVV10 single point with Berry-phase polarisation, 3 runs (7 atoms, 7×7×7 k-mesh): 24 to 34 s each on 4 vCPUs (AMD EPYC), summing to 87 s.", "r²SCAN+rVV10 single point with Berry-phase polarisation, 2 runs (7 atoms, 7×7×7 k-mesh): 15 to 18 s each on 16 vCPUs (AMD EPYC).", "Together these used 66 vCPU-minutes."]}}